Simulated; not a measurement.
{"formula": "Ag3Fe(AsO4)2", "space_group": "C2/m", "property": "effective masses", "method": {"name": "r²SCAN+U without spin–orbit coupling or phonons, as the bare bands' conductivity masses, averaged over each edge's carriers at 300 K", "program": "The DFT code and BoltzTraP2 26.3.1"}, "notes": ["A carrier's mass is the harmonic mean over directions.", "The distance to the next band is the least at one k-point, among the states within 0.1 eV of the edge.", "The masses are averaged over magnetic domains.", "The moments are held in their order, which a real crystal may have lost at 300 K. Another order, even of nearly the same energy, can halve or double a heavy mass.", "These masses can depend strongly on the U, and with the same U two codes differed by a quarter in one of our tests. Real carriers in such a crystal may hop as small polarons, which are left out.", "The remaining notes are on the crystal's structure and ground state.", "In our tests on oxides, the gap in r²SCAN with a U missed measured ones by 0.5 eV on average, and was about as often too wide as too narrow.", "r²SCAN+U can choose the wrong magnetic order, or give one to a crystal that really has none."], "caution": "Some of these results are doubtful; see the notes after them.", "structure": {"cell": {"a": 8.837, "b": 5.576, "c": 7.3, "beta": 93.97}, "sites": [["Ag", "2a", 0, 0, 0], ["Ag", "4i", 0.3271, 0, 0.8154], ["Fe", "2c", 0, 0, 0.5], ["As", "4i", 0.3421, 0, 0.3039], ["O", "4i", 0.227, 0, 0.478], ["O", "4i", 0.2414, 0, 0.0998], ["O", "8j", 0.0386, 0.2581, 0.6934]], "relaxed_in": "r²SCAN+U (U = 2.5 eV on Fe)", "starting_structure": "a calculated one, made by putting other elements into a structure from the Materials Project or the Crystallography Open Database and relaxing it with the learned potential PET-OMat"}, "values": {"electron_mass_mₑ": 0.37, "electron_masses_by_direction_mₑ": {"at 13° from [10−1]": 0.35, "at 2° from [101]": 0.36, "along b": 0.43}, "electron_density_of_states_mass_mₑ": 0.37, "effective_density_of_conduction_states_at_300_K_per_cm3": 5.6e+18, "distance_to_the_next_conduction_band_of_its_spin_eV": 0.34, "hole_mass_mₑ": 5.1, "hole_masses_by_direction_mₑ": {"at 2° from the normal to the ab plane": 2.2, "along b": 13, "at 2° from a": 16}, "hole_density_of_states_mass_mₑ": 7.6, "effective_density_of_valence_states_at_300_K_per_cm3": 5.3e+20, "distance_to_the_next_valence_band_of_its_spin_eV": 0.0}, "ground_state": {"method": "r²SCAN+U", "program": "dft", "energy_above_hull_meV_per_atom": 6, "magnetic_order": "antiferromagnetic"}, "notes_on_the_results": {"notes": ["The gap of these bands, 1.29 eV, is well under HSE06's, 2.46, but HSE06 can overstate the gaps of such compounds, so either may be the nearer.", "The magnetic cell is twice as large as the crystal's primitive cell. That folds the bands, so the next band can be the same one, brought from another wavevector."], "on_the_method": {"known_error": "We have no test on magnets or on bands as narrow as its holes', whose masses depend strongly on the functional and the U, and whose real carriers often hop as small polarons."}}, "run_times": {"this_property": ["r²SCAN+U single point with band energies, 6 runs (28 atoms, 128 k-points, spin-polarised): from 27 s (bands at 1 k-point) to 2.2 min (bands at 320 k-points) on 16 vCPUs, summing to 8.9 min.", "BoltzTraP2, band interpolation and Boltzmann transport (28 atoms, 10 bands, 576 irreducible k-points): 6 s on 4 vCPUs (AMD EPYC).", "Together these used 2.4 vCPU-hours."]}}